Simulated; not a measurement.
{"formula": "Sn4As3", "space_group": "R-3m", "property": "surface energy and work function", "of": {"face": "(1 0 -1 1)", "terminations": ["Sn, with As at 1.04 Å and As at 1.53 Å beneath it as cut", "Sn, with As at 1.02 Å and Sn at 1.50 Å beneath it as cut"]}, "method": {"name": "r²SCAN+rVV10 on a slab", "program": "dft", "known_error": "In our r²SCAN tests, work functions were 0.2 eV too low on average and up to 0.7 (37 faces of 16 crystals), and five elements' mean surface energies within 21% of measurement; compounds' are untested."}, "notes": ["The surface stress is rough: in our test on one face of a metal, it went from 0.8 to 1.9 N/m with the mesh and the thickness.", "The cut isn't flat, but goes round some atoms.", "The cut breaks 14.1 Sn–As (2.76 to 3.02 Å) and 4.0 Sn–Sn (3.25 Å) bonds per nm², for the two new faces together.", "The slab's two sides differ, so its energy and stress are their means, and any pair of numbers is in the order of the terminations.", "The slab is bare and stoichiometric. A learned potential (PET-OMat) chose its cut and starting positions, from which r²SCAN+rVV10 relaxed it, with its middle held. A reconstruction may have been missed, and no other thickness was tried.", "The values leave out spin–orbit coupling."], "structure": {"cell": {"a": 4.092, "c": 36.103}, "sites": [["Sn", "6c", 0, 0, 0.1357], ["Sn", "6c", 0, 0, 0.289], ["As", "3a", 0, 0, 0], ["As", "6c", 0, 0, 0.4297]], "relaxed_in": "r²SCAN+rVV10", "starting_structure": "a calculated one from the Materials Project", "slab": {"atoms": 28, "thickness_A": 14.1, "surface_cell": {"a": 4.09, "b": 12.26, "gamma": 99.6}}}, "values": {"mean_surface_energy_J_per_m2": 0.62, "work_function_eV": [4.55, 4.31], "mean_tensile_surface_stress_averaged_over_directions_N_per_m": 0.7, "outer_atoms_move_out_from_slab_middle_A": [{"Sn": -0.3}, {"Sn": -0.19}]}, "ground_state": {"method": "r²SCAN+rVV10", "program": "dft", "energy_above_hull_meV_per_atom": 0, "magnetic_order": "none"}, "notes_on_the_results": {"notes": ["Another cut of this face gives 0.64 J/m²."]}, "run_times": {"this_property": ["The learned potential PET-OMat, first guess at the structure, which DFT may not use (7 atoms): 10 s on 4 vCPUs (AMD EPYC).", "The learned potential PET-OMat, screening and relaxations of candidate slabs, 3 runs (at most 112 atoms): from 39 s (1 face) to 3.5 min (15 faces) on 16 vCPUs, summing to 4.9 min.", "r²SCAN+rVV10 relaxation in a fixed cell, 4 runs (cell with vacuum): from 9 s (7 atoms, 81 k-points, 4 steps) to 3.0 min (28 atoms, 27 k-points, 7 steps) on 16 vCPUs (AMD EPYC), summing to 4.5 min.", "r²SCAN+rVV10 single point (7 atoms, 196 k-points, cell with vacuum): 16 s on 4 vCPUs (AMD EPYC).", "r²SCAN+rVV10 single point, 6 runs: from 21 s (7 atoms, 1,176 k-points) to 1.7 min (28 atoms, 70 k-points, cell with vacuum) on 16 vCPUs (AMD EPYC), summing to 4.8 min.", "Together these used 3.8 vCPU-hours.", "These runs were for 4 cuts of its faces together."]}}